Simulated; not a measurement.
{"formula": "TiCu9In2", "space_group": "R-3m", "property": "magnetocrystalline anisotropy and orbital moments", "method": {"name": "r²SCAN with spin–orbit coupling, in the projected form, by second variation, summed by tetrahedra", "program": "dft", "known_error": "On 20 ferromagnetic metals in our tests, given their measured structures and orders, it had the measured easy direction for 16 and the anisotropy constant within a factor of two for 10, but another order can reverse its sign. r²SCAN has no unique form for spins that can tilt. On 60 random magnets with small cells, in the DFT code but with smearing, older PAW data and coarser k-meshes, the spin–orbit part in its multicollinear form, which we trust less, differed from the projected form's by a median of 21%, and had the other sign for 6. In the projected form, second variation came within 10% of self-consistent runs for 56 of the 58 of those that had both."}, "notes": ["The anisotropy is for 0 K, and includes the dipolar energy. We haven't tested the orbital moments against measurements.", "The remaining notes are on the crystal's structure and ground state.", "r²SCAN can give a metal moments that are too large, or that the real one lacks, and can choose the wrong order."], "values": {"anisotropy_constant_MJ_per_m3": 0.014, "anisotropy_energy_meV_per_magnetic_atom": 0.014, "easy_axis": "a", "hard_axis": "[0.50 1 −0.53]", "direction_is_clear_of_the_k_point_error": true, "orbital_moments_μB": {"spins along a": {"Ti": -0.019}, "spins along [0.50 1 0.06]": {"Ti": -0.018}}}, "structure": {"cell": {"a": 4.885, "c": 24.05}, "sites": [["Ti", "3a", 0, 0, 0], ["Cu", "3b", 0, 0, 0.5], ["Cu", "6c", 0, 0, 0.3336], ["Cu", "18h", 0.1653, 0.8347, 0.2506], ["In", "6c", 0, 0, 0.1374]], "relaxed_in": "r²SCAN", "starting_structure": "a calculated one from the Alexandria database"}, "ground_state": {"method": "r²SCAN", "program": "dft", "energy_above_hull_meV_per_atom": 77, "magnetic_order": "antiferromagnetic"}, "notes_on_the_results": {"notes": ["In the calculated order, spins are opposed in 2/3 of the Ti–Ti pairs at 4.89 Å. The real crystal's pattern can be another.", "Spin–orbit coupling is added to the collinear state by second variation. In r²SCAN the spin moments within atomic spheres are Ti ±0.87 μB.", "The easiest direction is a. Spins along [0.50 1 0.06] cost 0.0140 meV per magnetic atom more, and along [0.50 1 −0.53], the hardest, 0.0282. The barrier between the first two is K = 0.0136 MJ/m³, to within about 0.0045 from the k-points and how they are summed. The order has less symmetry than the crystal, and this is for the domain whose spins are reversed by the shortest step along [110] and kept by that along a.", "In meV per magnetic atom, the energy along [0.50 1 0.06] less that along a is made of +0.0135 from spin–orbit coupling in second variation with smearing, −0.0013 from removing the smearing and +0.0019 from the dipolar fields between the atoms (without a sample's shape). Half the change in each element's spin–orbit energy is Ti +0.0001, Cu +0.0099, In +0.0030. That splits what two elements cause together equally between them, and would add up to the first part if second order were exact.", "Orbital moments are means over a site's atoms, projected on orthogonalised (Löwdin) atomic orbitals, in second variation, and positive where parallel to the atom's spin.", "The dipolar part is summed over the spin density of the run without spin–orbit coupling. It leaves out each atom's field on itself, taking an atom to be all the points that lie nearest to it. With touching spheres as the atoms, it would be +0.0017 meV per magnetic atom, in place of +0.0019.", "In its projected form, r²SCAN sees the spin density only along the direction that is being tested, so a tilt of the spins away from that direction has no exchange field.", "The finest k-mesh has 1,024 points. The directions' energies are summed on it by tetrahedra, which have no smearing but converge more slowly with the k-mesh. The density, the spin and orbital moments and the elements' shares have a Gaussian smearing of 0.1 eV. The PAW data and the cutoff, of 495 eV, are the defaults of the DFT code."]}, "run_times": {"this_property": ["r²SCAN single point (24 atoms, 128 k-points, spin-polarised): 50 s on 16 vCPUs (Intel Xeon).", "NumPy and SciPy, dipolar sum over the spin density: 25 s on 16 vCPUs (Intel Xeon).", "r²SCAN single point with force-theorem magnetic anisotropy, continued from the converged state (24 atoms, 128 k-points, 1,024-point k-mesh for the non-self-consistent bands, spin-polarised): 15 min on 16 vCPUs (Intel Xeon).", "Together these used 4.4 vCPU-hours."]}}